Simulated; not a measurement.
{"property": "energy of a planar fault", "host": "PbS", "host_structure": "rock-salt", "fault": "coherent twin boundary through the anions on (1 1 1)", "series": ["The coherent twin boundary through the anions on (1 1 1) in rock-salt crystals", "Planar faults in rock-salt PbS"], "definition": "The energy is the excess over the perfect crystal, for each unit of the fault's area. The crystal is mirrored across the boundary.", "method": "r²SCAN, with plane waves and PAW, in a periodic cell of 36 atoms with no vacuum, and two boundaries in its 62 Å. The learned potential PET-MAD relaxed 4 shaken starts, and 4 in cells doubled in the plane. r²SCAN relaxed the ideal structure, the potential's lowest and a shake of the best, with the atoms and the cell's third vector free. No atom was added or removed. The plane waves faded out smoothly about a cutoff of 330 eV, with Gaussian smearing of 0.01 eV, and energies are taken to zero width. It was relaxed on 7×7×1 k-points, and its energy is on 11×11×1. The DFT code's search for lower electronic states ran on each final structure, and included magnetic ones. HSE06, PBEsol and LDA repeated it as single points on r²SCAN's structures, at 300, 300 and 300 eV. The structures were scaled by 0.988 for PBEsol and 0.979 for LDA, which brings the pure host to that functional's own volume. HSE06 took the coarser mesh, and its energies add r²SCAN's change from that to the finer one. TASK gave band edges alone. There is no spin–orbit coupling, and no vibration or temperature. Neighbours are listed out to 3.64 Å, or to 1.22 times the nearest one's distance if that is more.", "known_errors": "Boundaries of this sort haven't been checked against measurements. Cells half as long again moved 14 faults' energies by 1.2 mJ/m² (0.5%) on average, and at most by 9 (2.5%). A search with about three times the starts changed none of 19 boundaries drawn at random.", "fault_energy_mJ_per_m2": {"r2SCAN": 150, "HSE06": 152, "PBEsol": 148, "LDA": 159}, "agreement": "The methods agree on the sign. They span 11, or 7% of their mean size.", "band_edges": {"about": "These are one-electron levels of the repeated cell, with no exciton. Each shift is from the perfect crystal's edge, aligned by the atoms' potentials midway between faults, and a narrowing over the gap means that the bands overlap. r²SCAN looked for the edges at the crystal's valleys and along lines of the plane's zone, and the other functionals took its best k-points, which are in the cell's first two reciprocal vectors. A share is a level's within 4 Å of a fault's middle, where 28% of the atoms lie. A level that the fault binds weakly or repels depends on the faults' spacing. A shift away from the gap comes from the repetition, and a lone fault has none. Against 12 measured falls of an exciton's energy at stacking faults, HSE06's narrowing had a median error of 23% (0.03 eV). It was within 15% for six of seven faults in 4H-SiC and 78% too large for the (4,1) fault, and 31 to 52% too small in GaN, ZnO and GaAs. Other boundaries' levels weren't checked. Cells half as long again moved five narrowings by 0.02 eV (14%) on average, and more than doubled 3C-SiC's, which is polar.", "HSE06": {"perfect_gap_eV": 0.871, "narrowing_eV": 0.067, "last_filled_level": {"shift_eV": 0.037, "share_near_a_fault": 0.34, "k_in_the_plane": [0.0, 0.0]}, "first_empty_level": {"shift_eV": -0.03, "share_near_a_fault": 0.29, "k_in_the_plane": [0.0, 0.0]}}, "r2SCAN": {"perfect_gap_eV": 0.694, "narrowing_eV": 0.056, "last_filled_level": {"shift_eV": 0.03, "share_near_a_fault": 0.34, "k_in_the_plane": [0.0, 0.0]}, "first_empty_level": {"shift_eV": -0.027, "share_near_a_fault": 0.28, "k_in_the_plane": [0.0, 0.0]}}, "TASK": {"perfect_gap_eV": 1.489, "narrowing_eV": 0.066, "last_filled_level": {"shift_eV": 0.03, "share_near_a_fault": 0.37, "k_in_the_plane": [0.0, 0.0]}, "first_empty_level": {"shift_eV": -0.035, "share_near_a_fault": 0.31, "k_in_the_plane": [0.0, 0.0]}}, "agreement_on_the_narrowing": "The methods agree on the sign. They span 0.011, or 17% of their mean size."}, "at_the_fault_r2SCAN": {"energy_for_each_cell_of_the_plane_meV": 144.3, "area_of_that_cell_ang2": 15.46, "on_the_coarser_mesh_mJ_per_m2": 150, "expansion_along_the_normal_ang": 0.167, "nearest_inequivalent_atoms": [{"element": "Pb", "height_ang": -5.26, "neighbours_ang": "6 S at 2.988", "bader_charge_e": 1.06}, {"element": "S", "height_ang": -3.53, "neighbours_ang": "6 Pb at 2.990", "bader_charge_e": -1.07}, {"element": "Pb", "height_ang": -1.8, "neighbours_ang": "3 S at 2.992, 3 S at 3.030, 1 Pb at 3.594", "bader_charge_e": 1.06}, {"element": "S", "height_ang": 0.0, "neighbours_ang": "6 Pb at 3.030", "bader_charge_e": -1.05}]}, "starts_on_the_coarser_mesh_r2SCAN": [{"start": "the ideal structure", "atoms": 36, "energy_mJ_per_m2": 150, "sideways_move_from_the_ideal_ang": 0.0, "ended": "as the one given"}, {"start": "the potential's lowest", "atoms": 36, "energy_mJ_per_m2": 150, "sideways_move_from_the_ideal_ang": 0.0}, {"start": "a shake of the best", "atoms": 36, "energy_mJ_per_m2": 150, "sideways_move_from_the_ideal_ang": 0.01}], "perfect_crystal_r2SCAN": {"space_group": "Fm-3m (225)", "unstrained_cell_to_which_the_indices_refer": {"a_ang": 5.975, "b_ang": 5.975, "c_ang": 5.975, "alpha": 90.0, "beta": 90.0, "gamma": 90.0}, "bulk_modulus_at_fixed_shape_and_sites_GPa": 58, "unstrained_gap_eV": 0.69, "atoms": [{"element": "S", "neighbours_ang": "6 Pb at 2.987", "bader_charge_e": -1.06}, {"element": "Pb", "neighbours_ang": "6 S at 2.987", "bader_charge_e": 1.06}]}, "structure_r2SCAN": {"space_group": "P6_3/mmc (194)", "cell_ang": [[4.225, 0.0, 0.0], [2.112, 3.659, 0.0], [0.0, 0.0, 62.424]], "atoms_ang": ["Pb 4.225 2.439 -0.149", "S 0.000 0.000 1.576", "Pb 2.112 1.220 3.301", "S 4.225 2.439 5.025", "Pb 0.000 0.000 6.751", "S 2.112 1.220 8.475", "Pb 4.225 2.439 10.202", "S 0.000 0.000 11.927", "Pb 2.112 1.220 13.660", "S 4.225 2.439 15.457", "Pb 2.112 1.220 17.254", "S 0.000 0.000 18.987", "Pb 4.225 2.439 20.713", "S 2.112 1.220 22.439", "Pb 0.000 0.000 24.163", "S 4.225 2.439 25.889", "Pb 2.112 1.220 27.613", "S 0.000 0.000 29.338", "Pb 4.225 2.439 31.063", "S 2.112 1.220 32.788", "Pb 0.000 0.000 34.513", "S 4.225 2.439 36.238", "Pb 2.112 1.220 37.963", "S 0.000 0.000 39.687", "Pb 4.225 2.439 41.414", "S 2.112 1.220 43.139", "Pb 0.000 0.000 44.872", "S 4.225 2.439 46.669", "Pb 0.000 0.000 48.466", "S 2.112 1.220 50.200", "Pb 4.225 2.439 51.925", "S 0.000 0.000 53.651", "Pb 2.112 1.220 55.375", "S 4.225 2.439 57.101", "Pb 0.000 0.000 58.826", "S 2.112 1.220 60.551"]}, "run_times": ["r²SCAN relaxation of the perfect crystal, in the DFT code (2 atoms): 12 s on 8 vCPUs (AMD EPYC).", "a search of a boundary's structures on the learned potential PET-MAD (36 atoms): 39 s on 16 vCPUs (AMD EPYC).", "r²SCAN relaxation of a fault, with single points of it and of the perfect crystal, in the DFT code (36 atoms): 191 s on 16 vCPUs (AMD EPYC).", "HSE06 single points on r²SCAN's structures, in the DFT code (36 atoms): 1,199 s on 16 vCPUs (Intel Xeon Platinum 8259CL).", "PBEsol search for the perfect crystal's volume, in the DFT code (2 atoms): 6 s on 8 vCPUs (AMD EPYC 9755).", "PBEsol single points on r²SCAN's structures, in the DFT code (36 atoms): 50 s on 16 vCPUs (AMD EPYC 9755).", "LDA search for the perfect crystal's volume, in the DFT code (2 atoms): 5 s on 8 vCPUs (AMD EPYC 9755).", "LDA single points on r²SCAN's structures, in the DFT code (36 atoms): 31 s on 16 vCPUs (AMD EPYC).", "TASK single points on r²SCAN's structures, in the DFT code (36 atoms): 268 s on 16 vCPUs (AMD EPYC)."]}